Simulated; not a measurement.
{"formula": "ScRh3", "space_group": "Pm-3m", "property": "surface energy and work function", "of": {"face": "(1 1 1)", "termination": "ScRh3, with ScRh3 at 2.25 Å beneath it as cut"}, "method": {"name": "r²SCAN on a slab", "program": "dft", "known_error": "In our r²SCAN tests, work functions were 0.2 eV too low on average and up to 0.7 (37 faces of 16 crystals), and five elements' mean surface energies within 21% of measurement; compounds' are untested."}, "notes": ["The surface stress is rough: in our test on one face of a metal, it went from 0.8 to 1.9 N/m with the mesh and the thickness.", "The cut breaks 22.8 Rh–Rh (2.75 Å) and 22.8 Sc–Rh (2.75 Å) bonds per nm², for the two new faces together.", "The slab is bare and stoichiometric. A learned potential (PET-OMat) chose its cut and starting positions, from which r²SCAN relaxed it. A reconstruction may have been missed, and no other thickness was tried."], "values": {"surface_energy_J_per_m2": 1.99, "work_function_eV": 4.27, "tensile_surface_stress_averaged_over_directions_N_per_m": 1.9, "outer_atoms_move_out_from_slab_middle_A": {"Sc": -0.03, "Rh": -0.07}}, "structure": {"cell": {"a": 3.896}, "sites": [["Sc", "1a", 0, 0, 0], ["Rh", "3c", 0, 0.5, 0.5]], "relaxed_in": "r²SCAN", "starting_structure": "a measured one from the Crystallography Open Database", "slab": {"atoms": 28, "thickness_A": 15.7, "surface_cell": {"a": 5.51, "b": 5.51, "gamma": 60.0}}}, "ground_state": {"method": "r²SCAN", "program": "dft", "energy_above_hull_meV_per_atom": 0, "magnetic_order": "none"}, "run_times": {"this_property": ["The learned potential PET-OMat, first guess at the structure, which DFT may not use (4 atoms): 8 s on 4 vCPUs (Intel Xeon).", "The learned potential PET-OMat, screening and relaxations of candidate slabs, 3 runs (at most 112 atoms): from 28 s (1 face) to 68 s (8 faces) on 16 vCPUs (AMD EPYC), summing to 2.2 min.", "r²SCAN relaxation in a fixed cell, 4 runs (cell with vacuum): from 17 s (28 atoms, 49 k-points, 4 steps) to 58 s (48 atoms, 35 k-points, 5 steps) on 16 vCPUs (AMD EPYC), summing to 2.2 min.", "r²SCAN single point, 3 runs (cell with vacuum): from 18 s (28 atoms, 100 k-points) to 82 s (48 atoms, 70 k-points) on 16 vCPUs (AMD EPYC), summing to 2.3 min.", "r²SCAN single point, 5 runs: from 13 s (4 atoms, 3,332 k-points) to 48 s (8 atoms, 1,680 k-points) on 4 vCPUs (AMD EPYC), summing to 2.8 min.", "Together these used 2.0 vCPU-hours.", "These runs were for 4 cuts of its faces together."]}}